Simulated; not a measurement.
{"formula": "LaNi2Si", "space_group": "R-3m", "property": "surface energy and work function", "of": {"face": "(1 0 -1 4)", "termination": "Ni, with LaSi at 0.53 Å beneath it as cut"}, "method": {"name": "r²SCAN on a slab", "program": "dft", "known_error": "In our r²SCAN tests, work functions were 0.2 eV too low on average and up to 0.7 (37 faces of 16 crystals), and five elements' mean surface energies within 21% of measurement; compounds' are untested."}, "notes": ["The slab has no spin, so any moment that Ni would take up at the face is left out.", "The surface stress is rough: in our test on one face of a metal, it went from 0.8 to 1.9 N/m with the mesh and the thickness.", "The slab is bare and stoichiometric. A learned potential (PET-OMat) chose its cut and starting positions, from which r²SCAN relaxed it. A reconstruction may have been missed, and no other thickness was tried."], "values": {"surface_energy_J_per_m2": 1.28, "work_function_eV": 3.25, "tensile_surface_stress_averaged_over_directions_N_per_m": 1.6, "outer_atoms_move_out_from_slab_middle_A": {"Ni": -0.34}}, "structure": {"cell": {"a": 3.985, "c": 15.147}, "sites": [["La", "3a", 0, 0, 0], ["Ni", "6c", 0, 0, 0.1977], ["Si", "3b", 0, 0, 0.5]], "relaxed_in": "r²SCAN", "starting_structure": "a measured one from the Crystallography Open Database", "slab": {"atoms": 24, "thickness_A": 15.3, "surface_cell": {"a": 3.98, "b": 6.83, "gamma": 90.0}}}, "ground_state": {"method": "r²SCAN", "program": "dft", "energy_above_hull_meV_per_atom": 0, "magnetic_order": "none"}, "notes_on_the_results": {"notes": ["The cut breaks 14.7 La–Ni (2.99 to 3.08 Å), 14.7 La–Si (3.42 Å), 7.3 La–La (3.98 Å), 7.3 Ni–Ni (2.49 Å) and 7.3 Ni–Si (2.35 Å) bonds per nm², for the two new faces together."]}, "run_times": {"this_property": ["The learned potential PET-OMat, first guess at the structure, which DFT may not use (4 atoms): 8 s on 4 vCPUs (AMD EPYC).", "The learned potential PET-OMat, screening and relaxations of candidate slabs, 3 runs (at most 112 atoms): from 23 s (1 face) to 81 s (14 faces) on 16 vCPUs (Intel Xeon), summing to 2.1 min.", "r²SCAN relaxation in a fixed cell, 5 runs (cell with vacuum): from 17 s (12 atoms, 100 k-points, 5 steps) to 99 s (40 atoms, 40 k-points, 7 steps) on 16 vCPUs (AMD EPYC), summing to 4.3 min.", "r²SCAN single point, 4 runs: from 27 s (4 atoms, 2,548 k-points) to 58 s (4 atoms, 3,920 k-points) on 4 vCPUs (AMD EPYC), summing to 2.7 min.", "r²SCAN single point, 6 runs: from 34 s (8 atoms, 1,456 k-points) to 79 s (40 atoms, 84 k-points, cell with vacuum) on 16 vCPUs (AMD EPYC), summing to 4.8 min.", "Together these used 3.2 vCPU-hours.", "These runs were for 5 cuts of its faces together."]}}